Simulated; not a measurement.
{"material": "amorphous Ge₄₅Si₁₂Se₂₅Te₁₈", "family": "infrared chalcogenide glasses", "design": {"base": "Ge", "second": "Se", "second_percent": 25, "third": "Si", "third_percent": 12, "fourth": "Te", "fourth_percent": 18}, "nominal_atomic_percent": {"Ge": 45.0, "Se": 25.0, "Si": 12.0, "Te": 18.0}, "method": "A learned potential (a NEP) cooled 6 melts of about 100 atoms (starting temperature 1200 K) at 0.7 K/ps, under 0.3 GPa, and another, PET-MAD, annealed them. r²SCAN+rVV10 then relaxed each glass's atoms and volume at 0 K. The melts were cooled under a load, which was chosen to bring six trial glasses near their measured densities. So fast a quench leaves more disorder than a real glass has, and the composition may really crystallise or unmix. VASP then calculated the cells in r²SCAN+rVV10 at one k-point, without spin. A cell counts as relaxed if no force is over 0.15 eV/Å. A learned potential proposes how the ions follow a strain or a field, and directions in which it slides are pinned. That can leave one cell's modulus a fifth too high. The moduli are Voigt's averages, an upper bound. Neighbours are counted within 0.4 Å of the sum of their covalent radii but not across four-membered rings, and their means are over the atoms. The mean bond length averages each kind of bond's median. The formation energy is from the elements' crystals and molecules, whose runs had their own cutoff and k-meshes, with no correction. The electrons' responses are plain r²SCAN's. The spectrum is of independent electrons on a finer mesh, with the empty bands raised by HSE06's shift. Tauc's line is fitted where α is 100,000 to 400,000 per cm. The index is at 1550 nm, from that spectrum alone. The index leaves out the defects' absorption, below the Tauc gap or under 0.25 eV in r²SCAN. A nearly gapless cell's index can be a fifth from the others'.", "check_against_measurements": {"summary": "Against measurements on chalcogenide films and glasses, this method's mean error, and its root-mean-square error in a change, were: density 3% low and 4% (32 cases, and 1 with no value); Young's modulus 14% low and 20% (32 cases); index 7% high and 11% (18 cases); dielectric constant κ 4% high and 24% (8 cases, and 2 with no value); Tauc gap 22% low and 29% (27 cases). Over amorphous materials of all sorts, they were 1% high and 2% for 50 bond lengths, and 1% high and 13% for 53 coordination numbers. Between like materials the Tauc gap did no better than predicting no change. There were too few cases to judge dielectric constant κ. No formation energy or thermal conductivity was compared.", "properties": {"density": {"bar": "met", "least_change_taken_as_resolved": "10%"}, "Young's modulus": {"bar": "missed, with an error in a change of 20%, against a bar of 13% and 44% for predicting no change", "least_change_taken_as_resolved": "22%"}, "refractive index": {"bar": "missed, with an error in a change of 11%, against a bar of 3.5% and 22% for predicting no change", "least_change_taken_as_resolved": "13%"}, "mean bond length": {"bar": "missed, with an error in a change of 2.7% among films, against a bar of 2% and 22% for predicting no change", "least_change_taken_as_resolved": "4%"}, "mean coordination number": {"bar": "missed, with an error in a change of 13% (15% among films), against a bar of 10% and 69% for predicting no change", "least_change_taken_as_resolved": "17%"}}, "failed": {"Tauc gap, between like materials": "an error in a change of 29%, against a bar of 9% and 24% for predicting no change"}}, "remarks": ["Tauc's line is fitted to the cells' mean r²SCAN spectrum of independent electrons, raised by that much, where α is 100,000 to 400,000 cm⁻¹."], "density_g_per_cm3": {"mean": 4.762, "standard_error": 0.029, "cells": 6}, "youngs_modulus_gpa": {"mean": 37.731, "standard_error": 1.785, "cells": 6}, "refractive_index": {"mean": 3.936, "standard_error": 0.069, "cells": 4}, "static_dielectric_constant": {"mean": 18.991, "standard_error": 0.407, "cells": 4}, "tauc_gap_ev": {"mean": 0.689, "standard_error": 0.055, "cells": 4}, "mean_coordination": {"mean": 3.137, "standard_error": 0.012, "cells": 6}, "mean_bond_length_angstrom": {"mean": 2.5, "standard_error": 0.007, "cells": 6}, "formation_energy_ev_per_atom": {"mean": -0.029, "standard_error": 0.003, "cells": 6}, "reuss_lower_bound_on_youngs_modulus_gpa": 35.762, "neighbours": {"Ge": {"Ge": {"number": 1.933, "median_distance_angstrom": 2.501}, "Se": {"number": 0.722, "median_distance_angstrom": 2.46}, "Si": {"number": 0.333, "median_distance_angstrom": 2.422}, "Te": {"number": 0.759, "median_distance_angstrom": 2.701}}, "Se": {"Ge": {"number": 1.3, "median_distance_angstrom": 2.46}, "Si": {"number": 0.88, "median_distance_angstrom": 2.296}}, "Si": {"Ge": {"number": 1.25, "median_distance_angstrom": 2.422}, "Se": {"number": 1.833, "median_distance_angstrom": 2.296}, "Si": {"number": 0.306, "median_distance_angstrom": 2.369}, "Te": {"number": 0.611, "median_distance_angstrom": 2.529}}, "Te": {"Ge": {"number": 1.898, "median_distance_angstrom": 2.701}, "Si": {"number": 0.407, "median_distance_angstrom": 2.529}, "Te": {"number": 0.037, "median_distance_angstrom": 2.764}}}, "spectrum": {"note": "Near and below the gap it includes the defect states that so fast a quench leaves.", "photon_energy_ev": [0.2, 0.7, 1.2, 1.7, 2.2, 2.7, 3.2, 3.7], "epsilon_2": [0.0, 1.148, 5.077, 6.547, 8.866, 10.913, 12.271, 13.155]}, "notes_on_the_results": {"remarks": ["HSE06's highest filled and lowest empty levels at Γ, which may be a defect's, lie 0.73, 0.81, 0.91, 0.72 eV apart in the cells. It puts the six levels on each side of the gap 0.33 eV further apart, on average, than r²SCAN does.", "The cells' own indices are 3.909, 4.019, 3.758, 4.061, and those cells' mean density is 4.767 g/cm³.", "These cells' mean spectrum absorbs at the index's wavelength (α is about 20,000 cm⁻¹), so that figure is the real part."]}, "run_times": ["melt and quench on a learned NEP in LAMMPS, and an anneal on PET-MAD-S 1.6, 6 runs (100 atoms): 775 to 858 s each on 4 vCPUs (Intel Xeon).", "r²SCAN+rVV10 relaxation in VASP, 6 runs (100 atoms): 624 to 1,291 s each on 16 vCPUs (AMD EPYC, Intel Xeon).", "r²SCAN response to a field in VASP, 4 runs (100 atoms): 1,517 to 2,953 s each on 16 vCPUs (AMD EPYC, Intel Xeon).", "r²SCAN+rVV10 force constants in VASP, 4 runs (100 atoms): 458 to 682 s each on 16 vCPUs (AMD EPYC, Intel Xeon).", "r²SCAN+rVV10 elastic constants in VASP, 6 runs (100 atoms): 732 to 1,248 s each on 16 vCPUs (AMD EPYC, Intel Xeon).", "HSE06 levels in VASP, 4 runs (100 atoms): 120 to 216 s each on 16 vCPUs (AMD EPYC, Intel Xeon).", "r²SCAN optical spectrum in VASP, 4 runs (100 atoms): 433 to 764 s each on 16 vCPUs (AMD EPYC)."]}